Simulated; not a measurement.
{"formula": "Y3In2Al4", "space_group": "C2/m", "property": "electric field gradients and quadrupole couplings", "method": {"name": "r²SCAN", "program": "dft", "known_error": "In our tests on 74 crystals, 83 quadrupole couplings of various elements lay typically 10% from the measured ones, and within 25% four times in five, though small ones can be far off."}, "notes": ["The gradients are for atoms at rest. Vzz is the tensor's principal value of largest size. A coupling is the size of eQVzz/h, for the isotope's tabulated quadrupole moment Q (Stone, IAEA, INDC(NDS)-0833, 2021). A site's number counts its element's sites in the structure's order.", "Spin–orbit coupling is left out, which can move the gradients at and beside In. In our tests it moved some heavy elements' by next to nothing, and Bi's in Bi₂Se₃ by over half."], "caution": "Some of these results are doubtful; see the notes after them.", "values": {"sites": {"Y1": {"Vzz_1e21_V_per_m2": -4.4, "asymmetry": 0.22}, "Y2": {"Vzz_1e21_V_per_m2": -4.62, "asymmetry": 0.16}, "In": {"Vzz_1e21_V_per_m2": 6.66, "asymmetry": 0.02, "isotope": "115In", "quadrupole_coupling_size_MHz": 124, "highest_NQR_line_MHz": 20.7}, "Al1": {"Vzz_1e21_V_per_m2": 1.72, "asymmetry": 0.18, "Vzz_axis": "at 89° to its shortest bond (to Al)", "isotope": "27Al", "quadrupole_coupling_size_MHz": 6.09, "highest_NQR_line_MHz": 1.81}, "Al2": {"Vzz_1e21_V_per_m2": 1.56, "asymmetry": 0.3, "Vzz_axis": "at 87° to its shortest bond (to Al)", "isotope": "27Al", "quadrupole_coupling_size_MHz": 5.54, "highest_NQR_line_MHz": 1.64}}}, "structure": {"cell": {"a": 10.795, "b": 4.635, "c": 8.796, "beta": 114.27}, "sites": [["Y", "2a", 0, 0, 0], ["Y", "4i", 0.336, 0, 0.3309], ["In", "4i", 0.3825, 0, 0.7191], ["Al", "4i", 0.0489, 0, 0.3874], ["Al", "4i", 0.2669, 0, 0.9418]], "relaxed_in": "r²SCAN", "starting_structure": "a calculated one from the Alexandria database"}, "ground_state": {"method": "r²SCAN", "program": "dft", "energy_above_hull_meV_per_atom": 50, "magnetic_order": "none"}, "notes_on_the_results": {"notes": ["By Löwdin's projections, Al1's p orbital along the axis of Vzz holds 0.73 electrons, and the two across it 0.77 each on average; Al2's p orbital along the axis of Vzz holds 0.75 electrons, and the two across it 0.77 each on average. These counts move charge from anions to cations, so they compare only between sites with like neighbours, and to about 0.03 electron. In our tests an imbalance of under 0.2 electron followed the gradient poorly.", "At Y1, Y2 and In, a coarser mesh of k-points may change the gradient by up to a quarter, or by 0.04 × 10²¹ V/m² where it is small."]}, "run_times": {"this_property": ["r²SCAN single point with electric field gradients, 2 runs (9 atoms): 11 s (980 k-points) and 20 s (2,100 k-points) on 16 vCPUs (AMD EPYC).", "r²SCAN single point (9 atoms, 432 k-points): 8 s on 16 vCPUs (AMD EPYC).", "Together these used 10 vCPU-minutes."]}}